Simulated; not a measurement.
{"formula": "Cu2BeSnS4", "space_group": "I-42m", "property": "point defect", "of": {"defect": "S vacancy"}, "method": {"name": "HSE06 supercell at one k-point, with the atoms held where r²SCAN left them after a search in PBEsol, and corrected for its size", "program": "VASP 6.6.1, with our DFT code for the band gap and the permittivities, and pydefect 0.10.1 for the correction", "known_error": "Seven anion vacancies' levels were 0.5 eV from measured ones on average."}, "notes": ["The remaining notes are on the crystal's structure and ground state.", "r²SCAN puts Cu's and Ag's filled d levels too high, so such a compound's gap is typically 0.6 to 1.1 eV too narrow, and can close."], "caution": "Some of these results are doubtful; see the notes after them.", "values": {"host_band_gap_eV": 1.16, "stable_charges": [0], "transition_levels": []}, "structure": {"cell": {"a": 5.23, "c": 10.712}, "sites": [["Cu", "4d", 0, 0.5, 0.25], ["Be", "2a", 0, 0, 0], ["Sn", "2b", 0, 0, 0.5], ["S", "8i", 0.2243, 0.2243, 0.1255]], "relaxed_in": "r²SCAN", "starting_structure": "a calculated one, made by putting other elements into a structure from the Materials Project or the Crystallography Open Database and relaxing it with the learned potential PET-OMat"}, "ground_state": {"method": "r²SCAN", "program": "our DFT code", "energy_above_hull_meV_per_atom": 26, "magnetic_order": "none"}, "notes_on_the_results": {"notes": ["Charges from +2 to −2 were calculated, in a supercell of 48 atoms whose images lie 9.9 Å apart. There, at one mean-value k-point, away from Γ, VASP relaxed twelve defect structures with PBEsol, and then, with r²SCAN, the best at each charge that the defect held. A relaxation stops, often at its first step in the second functional, once it is predicted to gain under 4 meV more in the first or 8 meV in the second, and that gain is counted. One that runs out of steps may have up to 50 meV left. The size correction (after Kumagai and Oba) uses a static permittivity of 9.6 to 10.8 by axis, from our DFT code's perturbation theory with r²SCAN. That functional gives this crystal a direct gap of only 0.34 eV, so the permittivity is a rough one, from a coarse k-mesh that avoids the points of high symmetry.", "VASP then ran HSE06 on two of the defect's structures and on the perfect cell, with the atoms held. Those are the states that were stable in r²SCAN or might become so, and the hybrid hasn't tested any other charge. The valence-band top is the perfect cell's highest level, moved by r²SCAN's step from its k-point to the true top, and the gap of 1.2 eV is HSE06's by our DFT code. These values leave out spin–orbit coupling, which hardly changes the ground state's gap.", "The defect is neutral at every Fermi level, with no level found in the gap. No positive state was found to be stable in the gap. No negative state was found to be stable in the gap (though the crossing (0/−1) lies only 0.36 eV inside the conduction band).", "Counting from the valence-band top, the study from r²SCAN's energies, in the same gap, has no level in the gap.", "At a charge of 0, its nearest Be (at first 2.13 Å away) moves about 0.55 Å outwards, its 2 nearest Cu (at first 2.29 Å away) move about 0.45 Å outwards, and its nearest Sn (at first 2.44 Å away) moves about 0.55 Å inwards."]}, "run_times": {"this_property": ["Our DFT code, HSE06 single point with band energies (8 atoms, 5×5×5 k-mesh, bands at 1 k-point): 39 s on 16 vCPUs (AMD EPYC).", "Our DFT code, r²SCAN single point with band energies (8 atoms, 147 k-points, bands at 4 k-points): 9 s on 4 vCPUs (AMD EPYC).", "Our DFT code, r²SCAN DFPT permittivity and Born charges with their ground state (8 atoms, 75 k-points): 4.8 min on 4 vCPUs (AMD EPYC).", "Our DFT code, r²SCAN DFPT Γ-point phonons with their ground state (8 atoms, 75 k-points): 15 min on 4 vCPUs (AMD EPYC).", "pydefect, finite-size charge corrections, 12 runs: 2 to 3 s each on 4 vCPUs (AMD EPYC), summing to 28 s.", "Its runs, timed or not, include those on the perfect crystal, and the semilocal search for the defect's structures."]}}